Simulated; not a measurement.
{"formula": "Y2HfInN", "space_group": "P4/mmm", "property": "orbital make-up of the electronic states", "method": {"name": "r²SCAN, with Löwdin's projections of the states", "program": "our DFT code", "known_error": "In our tests on 61 crystals, our DFT code and VASP agreed within 0.05 eV on a centre and 1 point on a share nine times in ten, but another choice of orbitals often changes a share by 10 to 60% of itself, and typically moves a centre by 0.1 eV, or by 0.3 for an early metal's d and 0.7 for a metal's p."}, "notes": ["Our DFT code projects the states on free atoms' orbitals, made orthogonal by Löwdin's method, and our own script averages over energy, so counts and shares are approximate.", "A shell's centre is the mean energy of the middle 80% of its filled states, over all its element's atoms, and its marks are the means around their 10% and 90% points. Its count includes its share of the bonds, so a formally empty shell has one too.", "What a shell has below the lowest energy that is counted, as in the 2s bands of N, O and F, is left out, so its count can be short.", "Energies are from the Fermi level, and states are counted down to −12 eV, or −17 for In 5s. A shell may have gaps between its marks, so its centre is a mean and needn't be a level. Weight in a distant band can pull a mark far out, and the centre too.", "Densities of states are of both spins, and are converged to about 5%, except beside narrow peaks and in dips. Those at the Fermi level are averaged over about 0.1 eV, so beside a steep edge they take in its tail.", "The rest of the states lies in shells that aren't named, such as most elements' outer s, or in no orbital, as between the atoms. Most metals' empty p shells aren't projected on, so their neighbours' counts and shares take in part of that weight.", "The d shell of Y is wide enough to take in part of the neighbours' states, so its weight in the filled states and at the Fermi level can be too high.", "These states are calculated without spin–orbit coupling, which would split Hf 5d and In 5p.", "The remaining notes are on the crystal's structure and ground state.", "r²SCAN can give a metal moments that are too large, or that the real one lacks, and can choose the wrong order."], "caution": "The crystal's structure or ground state is in some doubt; see the notes after the results.", "structure": {"cell": {"a": 4.867, "c": 4.385}, "sites": [["Y", "2e", 0, 0.5, 0.5], ["Hf", "1a", 0, 0, 0], ["In", "1c", 0.5, 0.5, 0], ["N", "1b", 0, 0, 0.5]], "relaxed_in": "r²SCAN", "starting_structure": "a calculated one from the Alexandria database"}, "values": {"filled_shells": {"Y 4d": {"electrons_per_atom": 2.0, "centre_eV": -2.3, "lower_mark_eV": -5.6, "upper_mark_eV": -0.3}, "Hf 5d": {"electrons_per_atom": 2.7, "centre_eV": -2.15, "lower_mark_eV": -5.4, "upper_mark_eV": -0.2}, "In 5s": {"electrons_per_atom": 1.1, "centre_eV": -6.11, "lower_mark_eV": -6.8, "upper_mark_eV": -4.4}, "In 5p": {"electrons_per_atom": 2.5, "centre_eV": -2.05, "lower_mark_eV": -3.7, "upper_mark_eV": -1.1}, "N 2p": {"electrons_per_atom": 4.1, "centre_eV": -4.42, "lower_mark_eV": -5.8, "upper_mark_eV": -3.2}}, "states_at_the_fermi_level_per_eV_per_atom": 0.54, "mean_states_per_eV_per_atom_in_ranges_from_the_fermi_level": {"−1.5 to 0 eV": 0.45, "−0.3 to 0 eV": 0.63, "0 to 0.3 eV": 0.56, "0 to 1.5 eV": 0.68}, "shares_at_the_fermi_level_percent": {"Y 4d": 48, "Hf 5d": 40, "In 5p": 2, "N 2p": 2, "the rest": 7}, "states_at_the_fermi_level_per_eV_per_atom_of_its_element": {"Y 4d": 0.64, "Hf 5d": 1.08, "In 5s": 0.009, "In 5p": 0.063, "N 2p": 0.062}}, "ground_state": {"method": "r²SCAN", "program": "our DFT code", "energy_above_hull_meV_per_atom": 112, "magnetic_order": "ferromagnetic", "kind_of_order_is_decided_in_this_method": false}, "notes_on_the_results": {"notes": ["Within 1.5 eV of the Fermi level the density of states, per eV and atom and averaged over about 0.1 eV, is highest (1.07) at +1.30 eV. Within 1.5 eV of the Fermi level it is lowest (0.32) at −0.65 eV.", "The remaining notes are on the crystal's structure and ground state.", "The magnetic order is undecided, since the lowest states are too close to rank with confidence."]}, "run_times": {"this_property": ["Our DFT code, r²SCAN single point with density of states, 4 runs (5 atoms, 2,940-point k-mesh for the density of states, spin-polarised): from 25 s to 79 s (both of those: 392 k-points) on 16 vCPUs (AMD EPYC), summing to 3.2 min."]}}